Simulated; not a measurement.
{"formula": "Sc2Cr4Co3C3", "space_group": "C2/c", "property": "relaxed structure and formation energy", "method": {"name": "r²SCAN", "program": "dft", "known_error": "On magnetic metals in our tests, it missed measured formation enthalpies by 0.08 eV per atom and volumes by 2% on average. Its competing phases and elements may have used any of our builds. Put on one zero, their energies agreed within 0.13 meV per atom in nine of ten, but about one magnetic run in fifty ended in another state."}, "notes": ["A learned potential took the relaxation's first steps, and DFT finished it. No distortion of lower symmetry was looked for, except any that an order of spins or orbitals brings, so the crystal may be unstable against one.", "The hull is built from a list of measured and predicted phases of these elements, in the same method. Most of those were relaxed by a learned potential and then loosely by DFT, which in a few left the potential's cell as it was.", "In our tests the cohesive energies of 22 transition metals missed by 0.4 eV per atom on average, and a compound carries its elements' errors in proportion.", "The states at the Fermi level are averaged over about 0.1 eV.", "A label such as Cr1 counts that element's sites, in the structure's order.", "Our list of phases has no other structure of this formula, so none was compared.", "r²SCAN puts the magnetic metals Cr, Fe and Co too low in energy beside many of their compounds, so one that has been made can seem unstable, most of all where that element is among its competing phases. In our tests, the formation energies of CoSb, Co₂P, Zr₂Co, HfCo₂, FeGe, FeSi and Cr₃Si lay about 0.1 to 0.2 eV per atom above measured ones, but those of Pt's alloys with Cr or Fe (CrPt₃, FePt, FePt₃ and Fe₃Pt) lay about as far below.", "r²SCAN can give a metal moments that are too large, or that the real one lacks, and can choose the wrong order."], "values": {"formation_energy_eV_per_atom": -0.183, "energy_above_hull_meV_per_atom": 75, "cohesive_energy_eV_per_atom": 5.1, "band_gap_eV": 0.0, "states_at_fermi_level_per_eV_per_atom": 0.68, "unenhanced_sommerfeld_coefficient_mJ_per_K2_per_mol_of_atoms": 1.59, "density_g_per_cm3": 6.12, "volume_Å3_per_atom": 11.54, "magnetic_order": "ferromagnetic", "kind_of_order_is_decided_in_this_method": true, "net_moment_μB_per_formula_unit": 9.42, "dimensions_of_bonding": 3, "is_polar": false, "nearest_neighbours_Å": {"Cr–C": 1.93, "Sc–C": 2.28, "Co–Co": 2.52}, "neighbours": {"Sc": "3 C (1 at 2.28 and 2 at 2.30 Å), 8 Cr at 2.88 to 3.02 Å, 6 Co at 2.93 to 3.07 Å and 2 Sc at 3.22 and 3.43 Å", "Cr1 and Cr2": "3 C at 1.93 to 1.96 Å, 3 Co at 2.55 to 2.60 Å, 5 Cr at 2.65 to 2.97 Å and 4 Sc at 2.88 to 3.02 Å", "Co1 and Co2": "4 Co at 2.52 to 2.54 Å, 4 Cr at 2.55 to 2.60 Å and 4 Sc at 2.93 to 3.07 Å", "C1 and C2": "4 Cr at 1.93 to 1.96 Å and 2 Sc at 2.28 to 2.30 Å [CCr₄Sc₂ octahedron, angles 85 to 100°]"}, "lowest_mixture_of_other_formulas": [{"formula": "Sc2Cr2C3", "space_group": "C2/m", "share_of_atoms": 0.583, "formation_energy_eV_per_atom": -0.442, "structure_is_by_analogy": true}, {"formula": "Co", "share_of_atoms": 0.25}, {"formula": "Cr", "share_of_atoms": 0.167}], "energy_above_that_mixture_meV_per_atom": 75}, "structure": {"cell": {"a": 8.743, "b": 5.074, "c": 12.867, "beta": 103.97}, "sites": [["Sc", "8f", 0.0375, 0.0805, 0.879], ["Cr", "8f", 0.1111, 0.4051, 0.0799], ["Cr", "8f", 0.2283, 0.4215, 0.4203], ["Co", "4e", 0, 0.4192, 0.25], ["Co", "8f", 0.2491, 0.1641, 0.2503], ["C", "4c", 0.25, 0.25, 0], ["C", "8f", 0.0871, 0.2619, 0.4999]], "relaxed_in": "r²SCAN", "before_relaxation": {"source": "a calculated one from the Open Quantum Materials Database", "space_group": "C2/c", "cell": {"a": 8.714, "b": 5.036, "c": 12.68, "beta": 103.84}, "sites": [["Sc", "8f", 0.0378, 0.0821, 0.8747], ["Cr", "8f", 0.111, 0.4037, 0.0811], ["Cr", "8f", 0.2283, 0.4223, 0.4189], ["Co", "4e", 0, 0.4136, 0.25], ["Co", "8f", 0.2494, 0.1619, 0.2498], ["C", "4c", 0.25, 0.25, 0], ["C", "8f", 0.0863, 0.259, 0.5]]}}, "notes_on_the_results": {"notes": ["Through its 3 C, Sc shares edges with 1 Sc and 2 Cr, and corners with 1 Sc (Sc–C–Sc 180°) and 8 Cr. Through its 3 C, each Cr shares edges with 1 Sc and 2 Cr, and corners with 4 Sc and 5 Cr (Cr–C–Cr 94 to 180°). That count leaves out Co.", "The formation energy is relative to hcp Sc (ferromagnetic in r²SCAN, unlike the real metal; the moments lower that metal by about 40 meV per Sc atom), antiferromagnetic bcc Cr, ferromagnetic fcc Co (lower in r²SCAN than its usual form) and graphite."]}, "run_times": {"relaxation_and_ground_state": ["The learned potential PET-OMat, first guess at the structure, which DFT may not use (24 atoms): 11 s on 4 vCPUs (AMD EPYC).", "r²SCAN single point (24 atoms, 36 k-points, spin-polarised): 63 s on 4 vCPUs (Intel Xeon).", "r²SCAN single point, 41 runs: from 15 s (24 atoms, 192 k-points, spin-polarised, light settings) to 5.1 min (48 atoms, 96 k-points, spin-polarised, light settings) on 16 vCPUs, summing to 50 min.", "r²SCAN relaxation, 3 runs (spin-polarised): from 1.7 min (24 atoms, 160 k-points, 7 steps) to 3.4 min (48 atoms, 100 k-points, 5 steps) on 16 vCPUs (Intel Xeon), summing to 7.2 min.", "r²SCAN single point, with its SCF unconverged (48 atoms, 96 k-points, spin-polarised, light settings): 10 min on 16 vCPUs (Intel Xeon).", "r²SCAN single point (48 atoms, 96 k-points, spin-polarised, light settings): 15 min on 32 vCPUs (Intel Xeon).", "r²SCAN single point (24 atoms, 160 k-points, spin-polarised, light settings): 3.1 min on 16 vCPUs (Intel Xeon).", "r²SCAN relaxation, with its SCF unconverged (24 atoms, 160 k-points, spin-polarised): 11 min on 16 vCPUs (Intel Xeon).", "r²SCAN relaxation (24 atoms, 160 k-points, spin-polarised, 9 steps): 42 min on 32 vCPUs (Intel Xeon).", "r²SCAN single point with band energies (24 atoms, 336 k-points, bands at 233 k-points, spin-polarised): 2.6 min on 16 vCPUs (Intel Xeon).", "Together these used 53 vCPU-hours."]}}